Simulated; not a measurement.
{"formula": "WIr3", "space_group": "P6_3/mmc", "property": "surface energy and work function", "of": {"face": "(1 0 -1 0)", "termination": "2 Ir, with WIr at 0.79 Å beneath it as cut"}, "method": {"name": "r²SCAN on a slab", "program": "dft", "known_error": "In our r²SCAN tests, work functions were 0.2 eV too low on average and up to 0.7 (37 faces of 16 crystals), and five elements' mean surface energies within 21% of measurement; compounds' are untested."}, "notes": ["The surface stress is rough: in our test on one face of a metal, it went from 0.8 to 1.9 N/m with the mesh and the thickness.", "The cut breaks 33.0 Ir–Ir (2.71 to 2.75 Å) and 16.5 W–Ir (2.75 Å) bonds per nm², for the two new faces together.", "The slab is bare and stoichiometric. A learned potential (PET-OMat) chose its cut and starting positions, from which r²SCAN relaxed it. A reconstruction may have been missed, and no other thickness was tried.", "The values leave out spin–orbit coupling."], "structure": {"cell": {"a": 5.507, "c": 4.399}, "sites": [["W", "2c", "1/3", "2/3", 0.25], ["Ir", "6h", 0.8336, 0.6672, 0.25]], "relaxed_in": "r²SCAN", "starting_structure": "a measured one from the Crystallography Open Database", "slab": {"atoms": 24, "thickness_A": 14.3, "surface_cell": {"a": 4.4, "b": 5.51, "gamma": 90.0}}}, "values": {"surface_energy_J_per_m2": 3.07, "work_function_eV": 5.18, "tensile_surface_stress_averaged_over_directions_N_per_m": 3.3, "outer_atoms_move_out_from_slab_middle_A": {"Ir": -0.12}}, "ground_state": {"method": "r²SCAN", "program": "dft", "energy_above_hull_meV_per_atom": 0, "magnetic_order": "none"}, "run_times": {"this_property": ["The learned potential PET-OMat, first guess at the structure, which DFT may not use (8 atoms): 9 s on 4 vCPUs (AMD EPYC).", "The learned potential PET-OMat, screening and relaxations of candidate slabs, 3 runs (at most 112 atoms): from 29 s (1 face) to 76 s (12 faces) on 16 vCPUs, summing to 2.4 min.", "r²SCAN relaxation in a fixed cell, 4 runs (cell with vacuum): from 25 s (24 atoms, 49 k-points, 4 steps) to 4.4 min (32 atoms, 49 k-points, 5 steps) on 16 vCPUs, summing to 10 min.", "r²SCAN single point, 4 runs (cell with vacuum): from 26 s (24 atoms, 100 k-points) to 56 s (24 atoms, 130 k-points) on 16 vCPUs, summing to 2.9 min.", "r²SCAN single point, 3 runs (8 atoms): from 12 s (1,500 k-points) to 72 s (2,100 k-points) on 4 vCPUs (Intel Xeon), summing to 2.4 min.", "Together these used 4.3 vCPU-hours.", "These runs were for 4 cuts of its faces together."]}}